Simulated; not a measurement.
{"material": "AuSn on diamond(111)", "family": "contacts to diamond", "design": {"semiconductor": "diamond", "face": "(111)", "contact": "AuSn", "termination": null}, "name": "AuSn on diamond(111)", "semiconductor": "diamond", "semiconductor_face": "(111)", "contact": "AuSn", "contact_structure": "relaxed from COD 1510301", "contact_space_group": "P6_3/mmc", "spin": "none, so any magnetic order is left out", "terminating_element": null, "segregated_element": null, "method": "Periodic cells of alternating semiconductor and contact, each with two interfaces and its own orientation of the contact, which takes the strain. The learned potential PET-MAD chose each cell's endings and arrangement. Our DFT code then relaxed all but the semiconductor's middle in r²SCAN (PAW, 480 eV). A barrier joins r²SCAN's Fermi level to the bulk's HSE06 band edges through the electrostatic potential in that middle, with spin–orbit coupling in the valence edge. It and the interface energy are means of the cell's two interfaces. The interface energy is against the bulk semiconductor and the strained contact, whose strain energy is the learned potential's, at the chemical potentials given, which are in the middle of any range that is left free, and against the pure element for any added atoms. That with no reservoir has each cell at the potentials that favour it least, of those that the two crystals allow. A relaxation has settled once its forces are under 0.12 eV/Å and the next step promises under 0.03 eV, or once they are under 0.35 eV/Å and two steps have gained under 0.03 eV.", "check_against_measurements": {"summary": "This method failed its comparison with measurements on such contacts. Against published hole barriers of 38 contacts on bare or terminated diamond, it was 0.62 eV off (root mean square), and 0.31 eV too high on average. The difference between two contacts or terminations was 0.66 eV off, which ties with the 0.67 eV of predicting none. Compounds and interface energies are unchecked. That comparison came before terminated faces were made to keep their order, and a rerun of most of those cases was no better. The calculated gap is 5.30 eV, against a measured 5.47 (as quoted by Baumann and Nemanich, Journal of Applied Physics 83, 2072, 1998). So these values are this method's, and aren't known to be a real contact's.", "properties": {}}, "notes": ["with one cell, the barrier is that of the arrangement found, and another search could give a different one", "every interface is clean and at 0 K; the search lets the outer 3 to 4 Å of each crystal mix, which for a reactive metal can take up most or all of the contact, as that may be only 11 Å thick", "the search is short and can miss the lowest arrangement, and the barriers have no image lowering or band bending", "the k-mesh is shifted to leave out the zone's centre, so states at a band's very edge aren't sampled; a negative barrier means that the Fermi level lies in the band, and its size is rough", "VASP supplied the band edges' small steps from the k-mesh to the true extrema, and the spin–orbit shift"], "electron_barrier_eV": 3.98, "hole_barrier_eV": 1.32, "hse06_band_gap_eV": 5.3, "interface_energy_J_per_m2": 3.85, "interface_energy_with_no_reservoir_J_per_m2": 3.94, "values_are": "means over the cells", "cells_without_a_result": 0, "barrier_standard_error_eV": 0.14, "barrier_standard_error_is": "from the 0.14 eV by which such a contact's cells usually scatter", "chemical_potentials_against_the_elements_eV": {"C": 0.0, "Au": -0.19, "Sn": -0.19}, "cells": [{"contact_face": "(0001)", "contact_strains_percent": [0.1, 0.1], "area_angstrom2": 32.9, "formula": "C120Au10Sn12", "electron_barrier_eV": 3.98, "hole_barrier_eV": 1.32, "interface_energy_J_per_m2": 3.85, "k_mesh": [6, 4, 1], "largest_force_eV_per_angstrom": 0.142, "relaxation_settled": true, "thickest_mixed_layer_angstrom": 0.0, "contact_atoms": 22, "contact_atoms_over_3.6_angstrom_from_the_semiconductors": 18, "structure_from_the_learned_potential": {"lattice_angstrom": [[0.0, 4.361, 0.0], [-7.553, 0.0, 0.0], [1.281, -0.755, 37.217]], "species": ["Sn", "Sn", "Au", "Au", "Sn", "Sn", "C", "C", "C", "C", "C", "C", "C", "C", "C", "C", "C", "C", "C", "C", "C", "C", "C", "C", "C", "C", "C", "C", "C", "C", "C", "C", "C", "C", "C", "C", "C", "C", "C", "C", "C", "C", "C", "C", "C", "C", "C", "C", "C", "C", "C", "C", "C", "C", "C", "C", "C", "C", "C", "C", "C", "C", "C", "C", "C", "C", "C", "C", "C", "C", "C", "C", "C", "C", "C", "C", "C", "C", "C", "C", "C", "C", "C", "C", "C", "C", "C", "C", "C", "C", "C", "C", "C", "C", "C", "C", "C", "C", "C", "C", "C", "C", "C", "C", "C", "C", "C", "C", "C", "C", "C", "C", "C", "C", "C", "C", "C", "C", "C", "C", "C", "C", "C", "C", "C", "C", "Sn", "Sn", "Au", "Au", "Sn", "Sn", "Au", "Au", "Sn", "Sn", "Au", "Au", "Sn", "Sn", "Au", "Au"], "cartesian_positions_angstrom": [[-1.274, 0.724, -15.399], [-5.05, 2.905, -15.399], [-3.79, 0.725, -13.954], [-7.567, 2.904, -13.954], [-2.523, 2.913, -12.442], [-6.298, 0.731, -12.443], [-3.745, 2.202, -10.521], [-2.516, 4.33, -10.52], [-5.063, 0.018, -10.519], [-6.291, 2.147, -10.522], [-1.286, 2.198, -10.517], [-7.52, 0.02, -10.521], [-3.776, 0.73, -10.13], [0.004, 2.909, -10.13], [-5.034, 2.91, -10.127], [-1.255, 0.728, -10.125], [-2.515, 2.911, -9.971], [-6.291, 0.729, -9.968], [0.001, 2.909, -8.483], [-3.769, 0.728, -8.483], [-1.262, 0.724, -8.48], [-5.036, 2.909, -8.483], [-2.517, 2.908, -8.443], [-6.296, 0.732, -8.44], [-2.514, 1.451, -7.964], [-0.01, 1.458, -7.972], [-6.293, 3.631, -7.973], [-5.026, 1.456, -7.975], [-3.781, 3.637, -7.971], [-1.254, 3.635, -7.969], [-5.038, 1.458, -6.425], [-6.293, 3.642, -6.423], [-2.517, 1.455, -6.413], [-3.778, 3.636, -6.421], [0.004, 1.457, -6.423], [-1.254, 3.638, -6.419], [-5.03, 4.366, -5.909], [-3.781, 2.18, -5.911], [-1.252, 2.181, -5.912], [-2.517, 4.363, -5.909], [-6.294, 2.192, -5.908], [-7.554, 4.364, -5.906], [-5.037, 0.004, -4.37], [-1.26, 2.18, -4.371], [-3.774, 2.182, -4.37], [-6.292, 2.185, -4.366], [-2.517, 4.362, -4.367], [-7.549, 0.001, -4.365], [-3.778, 0.728, -3.854], [-5.031, 2.912, -3.854], [-1.256, 0.728, -3.854], [-2.516, 2.908, -3.853], [-6.292, 0.73, -3.852], [-7.556, 2.907, -3.854], [-3.777, 0.727, -2.313], [-5.036, 2.907, -2.313], [-1.259, 0.727, -2.313], [-2.518, 2.907, -2.313], [-6.294, 0.727, -2.313], [-7.553, 2.907, -2.313], [-2.518, 1.454, -1.799], [-3.777, 3.634, -1.799], [0.0, 1.454, -1.799], [-1.259, 3.634, -1.799], [-5.036, 1.454, -1.799], [-6.294, 3.634, -1.799], [-2.518, 1.454, -0.257], [-3.777, 3.634, -0.257], [0.0, 1.454, -0.257], [-1.259, 3.634, -0.257], [-5.036, 1.454, -0.257], [-6.294, 3.634, -0.257], [-1.259, 2.18, 0.257], [-2.518, 4.361, 0.257], [-6.294, 2.18, 0.257], [0.0, 4.361, 0.257], [-3.777, 2.18, 0.257], [-5.036, 4.361, 0.257], [-1.259, 2.18, 1.799], [-2.518, 4.361, 1.799], [-6.294, 2.18, 1.799], [0.0, 4.361, 1.799], [-3.777, 2.18, 1.799], [-5.036, 4.361, 1.799], [0.0, 2.907, 2.313], [-1.259, 0.727, 2.313], [-5.036, 2.907, 2.313], [-6.294, 0.727, 2.313], [-2.518, 2.907, 2.313], [-3.777, 0.727, 2.313], [0.0, 2.908, 3.855], [-1.263, 0.726, 3.856], [-5.036, 2.901, 3.853], [-6.298, 0.727, 3.853], [-2.525, 2.913, 3.854], [-3.775, 0.73, 3.854], [-6.289, 3.632, 4.365], [-0.004, 1.457, 4.364], [-2.516, 1.458, 4.364], [-5.04, 1.447, 4.365], [-3.784, 3.642, 4.367], [-1.264, 3.631, 4.366], [-6.292, 3.628, 5.912], [-0.007, 1.46, 5.911], [-2.515, 1.449, 5.912], [-3.785, 3.641, 5.914], [-5.042, 1.45, 5.911], [-1.265, 3.635, 5.914], [-3.778, 2.181, 6.384], [-7.552, 0.001, 6.385], [-6.299, 2.178, 6.425], [-2.524, 4.358, 6.42], [-5.043, 4.361, 6.426], [-1.264, 2.183, 6.424], [-3.774, 2.173, 7.91], [-0.0, 0.002, 7.912], [-6.296, 2.182, 8.07], [-5.037, -0.005, 8.068], [-1.261, 2.176, 8.067], [-2.52, -0.005, 8.063], [-0.004, 2.942, 8.46], [-2.548, 2.885, 8.458], [-5.001, 2.884, 8.458], [-3.778, 0.756, 8.462], [-6.322, 0.709, 8.463], [-1.232, 0.706, 8.465], [-3.779, 2.173, 10.379], [-0.002, 4.355, 10.381], [-2.509, 4.342, 11.908], [-6.284, 2.162, 11.909], [-1.251, 2.161, 13.355], [-5.028, 4.342, 13.355], [-6.288, 2.159, 14.782], [-2.512, 4.34, 14.781], [-7.544, 4.337, 16.162], [-3.768, 2.156, 16.162], [-6.286, 2.155, 17.584], [-2.509, 4.336, 17.584], [-5.027, 4.333, 19.007], [-1.251, 2.153, 19.007], [-6.288, 2.151, 20.386], [-2.511, 4.332, 20.386]]}, "structure_relaxed_in_r2scan": {"lattice_angstrom": [[0.0, 4.361, 0.0], [-7.553, 0.0, 0.0], [1.38, -0.752, 36.968]], "species": ["Sn", "Sn", "Au", "Au", "Sn", "Sn", "C", "C", "C", "C", "C", "C", "C", "C", "C", "C", "C", "C", "C", "C", "C", "C", "C", "C", "C", "C", "C", "C", "C", "C", "C", "C", "C", "C", "C", "C", "C", "C", "C", "C", "C", "C", "C", "C", "C", "C", "C", "C", "C", "C", "C", "C", "C", "C", "C", "C", "C", "C", "C", "C", "C", "C", "C", "C", "C", "C", "C", "C", "C", "C", "C", "C", "C", "C", "C", "C", "C", "C", "C", "C", "C", "C", "C", "C", "C", "C", "C", "C", "C", "C", "C", "C", "C", "C", "C", "C", "C", "C", "C", "C", "C", "C", "C", "C", "C", "C", "C", "C", "C", "C", "C", "C", "C", "C", "C", "C", "C", "C", "C", "C", "C", "C", "C", "C", "C", "C", "Sn", "Sn", "Au", "Au", "Sn", "Sn", "Au", "Au", "Sn", "Sn", "Au", "Au", "Sn", "Sn", "Au", "Au"], "cartesian_positions_angstrom": [[-1.352, 0.719, -15.252], [-5.129, 2.899, -15.252], [-3.787, 0.723, -13.859], [-7.563, 2.904, -13.859], [-2.52, 2.905, -12.428], [-6.297, 0.725, -12.427], [-3.75, 2.191, -10.518], [-2.518, 4.324, -10.519], [-5.063, 0.012, -10.516], [-6.294, 2.145, -10.518], [-1.287, 2.19, -10.515], [-7.525, 0.011, -10.517], [-3.776, 0.723, -10.142], [-0.001, 2.903, -10.143], [-5.034, 2.904, -10.121], [-1.259, 0.72, -10.119], [-2.519, 2.902, -9.963], [-6.295, 0.724, -9.962], [-0.002, 2.904, -8.489], [-3.777, 0.726, -8.488], [-1.259, 0.724, -8.491], [-5.035, 2.905, -8.493], [-2.519, 2.904, -8.446], [-6.296, 0.726, -8.445], [-2.516, 1.447, -7.972], [-0.006, 1.453, -7.972], [-6.295, 3.627, -7.978], [-5.033, 1.455, -7.974], [-3.781, 3.634, -7.975], [-1.257, 3.634, -7.974], [-5.033, 1.454, -6.424], [-6.296, 3.628, -6.428], [-2.518, 1.446, -6.422], [-3.782, 3.635, -6.425], [-0.005, 1.456, -6.422], [-1.253, 3.636, -6.423], [-5.037, 4.359, -5.912], [-3.778, 2.179, -5.913], [-1.26, 2.181, -5.91], [-2.519, 4.357, -5.911], [-6.295, 2.18, -5.911], [-7.551, 4.36, -5.91], [-5.036, 0.002, -4.369], [-1.26, 2.181, -4.366], [-3.777, 2.182, -4.369], [-6.294, 2.18, -4.368], [-2.518, 4.361, -4.367], [-7.552, 0.001, -4.367], [-3.777, 0.728, -3.855], [-5.036, 2.909, -3.855], [-1.258, 0.727, -3.855], [-2.519, 2.908, -3.855], [-6.294, 0.728, -3.854], [-7.553, 2.908, -3.855], [-3.777, 0.727, -2.313], [-5.036, 2.907, -2.313], [-1.259, 0.727, -2.313], [-2.518, 2.907, -2.313], [-6.294, 0.727, -2.313], [-7.553, 2.907, -2.313], [-2.518, 1.454, -1.799], [-3.777, 3.634, -1.799], [0.0, 1.454, -1.799], [-1.259, 3.634, -1.799], [-5.036, 1.454, -1.799], [-6.294, 3.634, -1.799], [-2.518, 1.454, -0.257], [-3.777, 3.634, -0.257], [0.0, 1.454, -0.257], [-1.259, 3.634, -0.257], [-5.036, 1.454, -0.257], [-6.294, 3.634, -0.257], [-1.259, 2.18, 0.257], [-2.518, 4.361, 0.257], [-6.294, 2.18, 0.257], [0.0, 4.361, 0.257], [-3.777, 2.18, 0.257], [-5.036, 4.361, 0.257], [-1.259, 2.18, 1.799], [-2.518, 4.361, 1.799], [-6.294, 2.18, 1.799], [0.0, 4.361, 1.799], [-3.777, 2.18, 1.799], [-5.036, 4.361, 1.799], [0.0, 2.907, 2.313], [-1.259, 0.727, 2.313], [-5.036, 2.907, 2.313], [-6.294, 0.727, 2.313], [-2.518, 2.907, 2.313], [-3.777, 0.727, 2.313], [0.002, 2.908, 3.857], [-1.259, 0.728, 3.857], [-5.033, 2.906, 3.856], [-6.293, 0.724, 3.856], [-2.518, 2.908, 3.856], [-3.776, 0.726, 3.857], [-6.288, 3.63, 4.371], [0.003, 1.458, 4.367], [-2.514, 1.452, 4.37], [-5.039, 1.45, 4.37], [-3.775, 3.638, 4.371], [-1.262, 3.632, 4.369], [-6.288, 3.632, 5.922], [-0.0, 1.457, 5.918], [-2.514, 1.452, 5.921], [-3.778, 3.639, 5.922], [-5.039, 1.451, 5.921], [-1.26, 3.63, 5.92], [-3.777, 2.18, 6.392], [-7.552, -0.0, 6.392], [-6.295, 2.18, 6.435], [-2.517, 4.36, 6.433], [-5.036, 4.362, 6.44], [-1.258, 2.179, 6.437], [-3.777, 2.181, 7.91], [-0.0, 0.01, 7.91], [-6.296, 2.187, 8.091], [-5.036, 0.003, 8.068], [-1.261, 2.189, 8.066], [-2.516, 0.002, 8.089], [-0.002, 2.948, 8.461], [-2.548, 2.896, 8.463], [-5.007, 2.895, 8.464], [-3.776, 0.76, 8.466], [-6.32, 0.718, 8.461], [-1.233, 0.72, 8.462], [-3.785, 2.18, 10.376], [-0.008, 4.364, 10.374], [-2.524, 4.349, 11.819], [-6.301, 2.17, 11.818], [-1.194, 2.164, 13.214], [-4.97, 4.346, 13.214], [-6.14, 2.168, 14.655], [-2.363, 4.348, 14.655], [-7.473, 4.342, 16.046], [-3.696, 2.161, 16.045], [-6.262, 2.157, 17.47], [-2.486, 4.337, 17.47], [-5.049, 4.332, 18.899], [-1.272, 2.151, 18.899], [-6.376, 2.142, 20.282], [-2.599, 4.323, 20.282]]}}], "notes_on_the_results": {"notes": ["the search could add or remove atoms at the chemical potentials given, as if from a reservoir, and the interface energy includes what that gained; had the two crystals been their only source, with pure elements left over, the same cells would give 3.94 J/m², or less if those elements reacted in turn"]}, "run_times": ["structure search with the learned potential PET-MAD (142 atoms): 618 s on 16 vCPUs (AMD EPYC).", "r²SCAN relaxation in our DFT code (142 atoms): 175 s on 16 vCPUs (AMD EPYC).", "r²SCAN single point in our DFT code (142 atoms): 166 s on 16 vCPUs (AMD EPYC)."]}